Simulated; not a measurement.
{"formula": "Mg2C", "space_group": "Fm-3m", "property": "point defect", "of": {"defect": "Al on Mg's site"}, "method": {"name": "HSE06 supercell at one k-point, with the atoms held where r²SCAN left them after a search in PBEsol, and corrected for its size", "program": "VASP 6.6.1, with our DFT code for the band gap and the permittivities, and pydefect 0.10.1 for the correction", "known_error": "Twenty donors' levels were 0.13 eV from measured ones on average, but the eight deeper than 0.1 eV were 0.3 off and the worst 1.2."}, "notes": ["Charges from +1 to −1 were calculated, in a supercell of 60 atoms whose images lie 10.1 Å apart. There, at one mean-value k-point, away from Γ, VASP relaxed ten defect structures with PBEsol, and then, with r²SCAN, the best at each charge that the defect held. A relaxation stops, often at its first step in the second functional, once it is predicted to gain under 4 meV more in the first or 8 meV in the second, and that gain is counted. One that runs out of steps may have up to 50 meV left. The size correction (after Kumagai and Oba) uses a static permittivity of 15.1.", "Only the nearest neighbours are listed, so longer bonds may be left out.", "A shallow level's depth isn't the hybrid's own, since the model takes its mass and permittivity from the study in r²SCAN.", "The remaining notes are on the crystal's structure and ground state.", "The gap in r²SCAN is typically 20 to 30% too narrow, by our tests."], "caution": "Some of these results are doubtful; see the notes after them.", "values": {"host_band_gap_eV": 1.4, "stable_charges": [1, 0], "transition_levels": [{"charges": "+1/0", "above_valence_band_eV": 1.38, "below_conduction_band_eV": 0.02, "kind": "shallow donor"}]}, "structure": {"cell": {"a": 5.422}, "sites": [["Mg", "8c", 0.25, 0.25, 0.25], ["C", "4a", 0, 0, 0]], "relaxed_in": "r²SCAN", "starting_structure": "a calculated one from the Materials Cloud three-dimensional crystals database, as copied in the data set Massive Atomic Diversity"}, "ground_state": {"method": "r²SCAN", "program": "our DFT code", "energy_above_hull_meV_per_atom": 161, "magnetic_order": "none"}, "notes_on_the_results": {"notes": ["VASP then ran HSE06 on two of the defect's structures and on the perfect cell, with the atoms held. Those are the states that were stable in r²SCAN or might become so, and the hybrid hasn't tested any other charge. The valence-band top is the perfect cell's highest level, moved by r²SCAN's step from its k-point to the true top, and the gap of 1.4 eV is HSE06's by our DFT code.", "As the Fermi level rises through the gap, the defect's charge goes from +1 to 0. (+1/0) is shallow: no deeper state of its electron was found, and a hydrogen-like model with a calculated band mass of 0.27 free-electron masses binds it by roughly 0.016 eV. No negative state was found to be stable in the gap.", "Counting from the valence-band top, the study from r²SCAN's energies, in the same gap, has (+1/0) shallow, about 0.016 eV from the conduction-band bottom by a hydrogen-like model.", "At a charge of +1, it has 4 C at 2.20 Å and 6 Mg at 2.72 Å, where Mg had 4 C at 2.35 Å and 6 Mg at 2.71 Å.", "In HSE06 some of the charge is in a band at a charge of 0, so that state is left out.", "At a charge of −1 the extra electrons spread widely from each of the search's usual starting structures that settled in PBEsol, whose conduction band lies too low. So four distorted starting structures were relaxed again at a k-point where that band lies 0.58 eV higher. None gave a settled structure with those electrons localised in the gap. A DX centre isn't ruled out.", "These further numbers aren't settled. A state at a charge of 0 isn't counted, since some of the charge is in a band. If it is counted, then by HSE06's own states, at +1 and 0, (+1/0) lies 0.47 eV inside the conduction band. The energy of so spread an electron depends on the cell. At its one k-point, the perfect crystal's lowest empty level lies 0.81 eV above the conduction-band bottom, and the electron gains up to 0.16 eV by exchange with itself."]}, "run_times": {"this_property": ["Our DFT code, r²SCAN single point (3 atoms, 6×6×6 k-mesh): 4 s on 4 vCPUs (AMD EPYC).", "Our DFT code, HSE06 single point with band energies, 2 runs (3 atoms, 7×7×7 k-mesh): 7 s (bands at 1 k-point) and 10 s (bands at 3 k-points) on 16 vCPUs (AMD EPYC).", "Our DFT code, r²SCAN single point with band energies (3 atoms, 432 k-points, bands at 4 k-points): 4 s on 4 vCPUs (AMD EPYC).", "Our DFT code, r²SCAN DFPT Γ-point phonons, permittivity and Born charges with their ground state (3 atoms, 7×7×7 k-mesh, further k-points of its own for the field's response): 9 s on 4 vCPUs (AMD EPYC).", "pydefect, finite-size charge corrections, 10 runs: 2 to 3 s each on 4 vCPUs, summing to 21 s.", "Its runs, timed or not, include those on the perfect crystal, and the semilocal search for the defect's structures."]}}